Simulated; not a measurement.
{"formula": "MgSnAs2", "space_group": "I-42d", "property": "point defect", "of": {"defect": "interstitial H"}, "method": {"name": "DD-RSH-CAM supercell at one k-point, with the atoms held where r²SCAN+rVV10 left them after a search in PBEsol, and corrected for its size", "program": "VASP 6.6.1, with our DFT code for the band gap and the permittivities, and pydefect 0.10.1 for the correction", "known_error": "Hydrogen's levels were 0.13 eV from measured ones on average in eight semiconductors."}, "notes": ["Charges from +1 to −1 were calculated, in a supercell of 48 atoms whose images lie 11.3 Å apart. There, at one mean-value k-point, away from Γ, VASP relaxed ten defect structures with PBEsol, and then, with r²SCAN+rVV10, the best at each charge that the defect held. A relaxation stops, often at its first step in the second functional, once it is predicted to gain under 4 meV more in the first or 8 meV in the second, and that gain is counted. One that runs out of steps may have up to 50 meV left. The size correction (after Kumagai and Oba) uses a static permittivity of 11.7 to 12.5 by axis.", "Only its likeliest places were calculated, so a lower one may have been missed. Only the nearest neighbours are listed, so longer bonds may be left out."], "caution": "The crystal's structure or ground state is in some doubt; see the notes after the results.", "values": {"host_band_gap_eV": 1.46, "stable_charges": [1, -1], "transition_levels": [{"charges": "+1/-1", "above_valence_band_eV": 1.29, "below_conduction_band_eV": 0.18}]}, "structure": {"cell": {"a": 6.072, "c": 11.871}, "sites": [["Mg", "4a", 0, 0, 0], ["Sn", "4b", 0, 0, 0.5], ["As", "8d", 0.2499, 0.25, 0.125]], "relaxed_in": "r²SCAN+rVV10", "starting_structure": "a calculated one from the Materials Project"}, "ground_state": {"method": "r²SCAN+rVV10", "program": "our DFT code", "energy_above_hull_meV_per_atom": 0, "magnetic_order": "none"}, "notes_on_the_results": {"notes": ["VASP then ran DD-RSH-CAM on three of the defect's structures and on the perfect cell, with the atoms held. Those are the states that were stable in r²SCAN or might become so, and the hybrid hasn't tested any other charge. The valence-band top is the perfect cell's highest level, moved by r²SCAN's step from its k-point to the true top, and the gap of 1.5 eV is DD-RSH-CAM's by our DFT code. These values leave out spin–orbit coupling, which narrows the ground state's gap by 0.07 eV. DD-RSH-CAM's share of exact exchange falls from 100% at short range to 10% at long range, which is the inverse of the crystal's electronic permittivity, and is half way between at 0.4 Å.", "As the Fermi level rises through the gap, the defect's charge goes from +1 to −1. (+1/−1) lies 1.29 eV above the valence-band top and 0.18 eV below the conduction-band bottom. It takes more than one electron at once (negative U), and there the charge 0 lies 0.17 eV higher by a hydrogen-like estimate.", "Counting from the valence-band top, the study from r²SCAN+rVV10's energies, in HSE06's gap of 1.3 eV, has (+1/−1) at 1.04 eV. That puts (+1/−1) 0.25 eV below HSE06's conduction-band bottom.", "At a charge of +1, it has 1 As at 1.55 Å. At a charge of −1, it has 2 Mg at 2.03 Å and 1 Sn at 2.35 Å.", "The remaining notes are on the crystal's structure and ground state.", "At its size, the gap in r²SCAN+rVV10 is typically 20 to 40% too narrow, by our tests, and can be under half the real one."]}, "run_times": {"this_property": ["Our DFT code, r²SCAN DFPT permittivity and Born charges with their ground state (8 atoms, 5×5×5 k-mesh, 9×9×9 k-mesh for the density and further k-points of its own for the field's response): 2.4 min on 4 vCPUs (Intel Xeon 6975P-C).", "Our DFT code, RPA@r²SCAN dielectric matrix at one q-point with its ground state (8 atoms, 4 k-points, 913 empty bands, 150 eV screening cutoff): 28 s on 16 vCPUs (Intel Xeon).", "Our DFT code, DD-RSH-CAM single point (8 atoms, 75 k-points): 52 s on 16 vCPUs (Intel Xeon).", "Our DFT code, DD-RSH-CAM's screened stand-in single point with band energies (8 atoms, 75 k-points, bands at 2 k-points): 77 s on 16 vCPUs (AMD EPYC).", "Our DFT code, r²SCAN single point, 2 runs (8 atoms): 5 s (75 k-points) and 12 s (200 k-points) on 4 vCPUs.", "Our DFT code, r²SCAN single point with band energies, 3 runs (8 atoms): from 8 s (5×5×5 k-mesh, bands at 4 k-points) to 23 s (75 k-points, bands at 49 k-points) on 4 vCPUs, summing to 48 s.", "Our DFT code, HSE06 single point with band energies (8 atoms, 75 k-points, bands at 2 k-points): 52 s on 16 vCPUs (AMD EPYC).", "Our DFT code, r²SCAN DFPT Γ-point phonons, permittivity and Born charges with their ground state (8 atoms, 5×5×5 k-mesh, 9×9×9 k-mesh for the density and further k-points of its own for the field's response): 73 s on 16 vCPUs (AMD EPYC).", "pydefect, finite-size charge corrections, 19 runs: 2 to 3 s each on 4 vCPUs (AMD EPYC), summing to 46 s.", "Its runs, timed or not, include those on the perfect crystal, and the semilocal search for the defect's structures."]}}